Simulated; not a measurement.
{"formula": "W2Rh2Pt", "space_group": "C2/c", "property": "electric field gradients and quadrupole couplings", "method": {"name": "r²SCAN", "program": "dft", "known_error": "These runs use's own PAW data, which differ from the ground state's."}, "notes": ["The gradients are for atoms at rest. Vzz is the tensor's principal value of largest size.", "Spin–orbit coupling is left out, which can move the gradients at and beside W and Pt. In our tests it moved some heavy elements' by next to nothing, and Bi's in Bi₂Se₃ by over half.", "We haven't compared a gradient at W and Pt with measurement, so the known error doesn't cover it."], "caution": "Some of these results are doubtful; see the notes after them.", "structure": {"cell": {"a": 9.324, "b": 4.787, "c": 7.121, "beta": 111.81}, "sites": [["W", "8f", 0.1058, 0.1597, 0.4655], ["Rh", "8f", 0.1957, 0.3271, 0.1497], ["Pt", "4e", 0, 0.6655, 0.25]], "relaxed_in": "r²SCAN", "starting_structure": "a calculated one from the Alexandria database"}, "values": {"sites": {"W": {"Vzz_1e21_V_per_m2": -5.59, "asymmetry": 0.95}, "Rh": {"Vzz_1e21_V_per_m2": 2.06, "asymmetry": 0.85}, "Pt": {"Vzz_1e21_V_per_m2": 5.82, "asymmetry": 0.49, "Vzz_axis": "towards a neighbouring Rh"}}}, "ground_state": {"method": "r²SCAN", "program": "dft", "energy_above_hull_meV_per_atom": 98, "magnetic_order": "none"}, "notes_on_the_results": {"notes": ["By Löwdin's projections in the DFT code, Pt's d orbitals hold 8.80 electrons, and dxy + dx²−y² − (dxz + dyz)/2 − dz² is −0.02, with z along the axis of Vzz. These counts move charge from anions to cations, so they compare only between sites with like neighbours, and to about 0.03 electron. A positive imbalance makes Vzz more positive, but uneven p orbitals, which aren't counted, often outweigh it.", "The gradient at Pt is what is left of large parts that cancel.", "At W and Rh, a coarser mesh of k-points may change the gradient by up to a quarter, or by 0.04 × 10²¹ V/m² where it is small.", "Where the asymmetry is near 1, Vzz's sign and axis say little."]}, "run_times": {"this_property": ["r²SCAN single point with electric field gradients (10 atoms, 2,800 k-points): 1.9 min on 16 vCPUs (Intel Xeon).", "r²SCAN single point with electric field gradients on a coarser k-mesh as a check (10 atoms, 1,470 k-points): 36 s on 16 vCPUs (Intel Xeon).", "r²SCAN single point (10 atoms, 756 k-points): 16 s on 16 vCPUs (AMD EPYC).", "Together these used 45 vCPU-minutes."]}}